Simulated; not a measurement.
{"formula": "Na2MnO2", "space_group": "C2/c", "property": "band gap", "method": {"name": "HSE06, without phonons or spin–orbit coupling", "program": "dft", "known_error": "In our tests on 44 magnetic insulators of 3d metals, HSE06 missed the measured gap, mostly an edge of absorption, by 0.7 eV on average, and was usually too wide."}, "notes": ["Whether the gap is direct is judged in the zone of the magnetic cell, which is twice as large as the crystal's primitive cell and folds its bands.", "The remaining notes are on the crystal's structure and ground state.", "r²SCAN+U can choose the wrong magnetic order, or give one to a crystal that really has none."], "structure": {"cell": {"a": 12.446, "b": 11.942, "c": 6.082, "beta": 118.1}, "sites": [["Na", "4e", 0, 0.0621, 0.25], ["Na", "4e", 0, 0.8049, 0.25], ["Na", "8f", 0.1037, 0.4263, 0.7281], ["Na", "8f", 0.1987, 0.2045, 0.2605], ["Mn", "4e", 0, 0.3191, 0.25], ["Mn", "8f", 0.2114, 0.0789, 0.743], ["O", "8f", 0.1021, 0.3855, 0.0981], ["O", "8f", 0.1138, 0.2142, 0.533], ["O", "8f", 0.1615, 0.0574, 0.0146]], "relaxed_in": "r²SCAN+U (U = 1.7 eV on Mn)", "starting_structure": "a calculated one from the Materials Project"}, "values": {"band_gap_eV": 2.34, "gap_type": "direct", "least_direct_gap_eV": 2.34, "sizes_of_the_largest_moments_within_atomic_spheres_μB": {"Mn": 3.97}}, "ground_state": {"method": "r²SCAN+U", "program": "dft", "energy_above_hull_meV_per_atom": 0, "band_gap_eV": 1.53, "magnetic_order": "antiferromagnetic"}, "run_times": {"this_property": ["HSE06 single point with band energies (60 atoms, 8 k-points, bands at 6 k-points, spin-polarised): 2.0 min on 32 vCPUs (AMD EPYC)."]}}